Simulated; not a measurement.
{"formula": "Ag2Cr2TiS6", "space_group": "P-31m", "property": "lattice thermal conductivity", "of": {"temperature_K": 600}, "method": {"name": "the phonons' Boltzmann equation with three-phonon, four-phonon and isotope scattering but none by spins, and wave-like tunnelling between branches, on forces from r²SCAN", "program": "The DFT code, phono3py 4.13 and FourPhonon 1.3, with our own scripts for the force constants", "known_error": "In our tests near 300 K, some in PBEsol, crystals that were too anharmonic for this method or had imaginary modes came out at 0.3 to 4 times the measured value."}, "notes": ["The crystal is taken as perfectly ordered, and any mixing of its elements on one kind of site, as in a solid solution, would usually lower the conductivity, and greatly if their masses differ widely.", "The forces are those of the antiferromagnetic state that was calculated, at 0 K. Heat that the spins carry is left out, and so is their scattering of phonons. That scattering would lower the lattice's part, above all where the spins are disordered. In our test at 300 K, MnF₂, MnO and MnTe, and NiO and Fe₂O₃ with a U, came out at 0.7 to 1.4 times their measured conductivities, but Cr₂O₃ at 3.4 times.", "Wavevectors q are in the reciprocal axes of the conventional cell.", "The remaining notes are on the crystal's structure and ground state.", "r²SCAN can choose the wrong magnetic order, or give one to a crystal that really has none."], "caution": "Some of these results are doubtful; see the notes after them.", "values": {"conductivity_W_per_m_K": null}, "structure": {"cell": {"a": 6.037, "c": 6.423}, "sites": [["Ag", "2c", "1/3", "2/3", 0], ["Cr", "2d", "1/3", "2/3", 0.5], ["Ti", "1b", 0, 0, 0.5], ["S", "6k", 0.3338, 0, 0.2886]], "relaxed_in": "r²SCAN", "starting_structure": "a calculated one from the Alexandria database"}, "ground_state": {"method": "r²SCAN", "program": "dft", "energy_above_hull_meV_per_atom": 24, "magnetic_order": "antiferromagnetic"}, "notes_on_the_results": {"notes": ["The conductivity isn't settled, since at 600 K the calculated widths of its phonons are on average 20.0% of their frequencies, counting none as over 100%, and we trust this perturbation theory only up to 8%. Without four-phonon scattering, whose calculated rates are unsure once they are so high, the mean width would be 11.4%. The fitted force constants give no imaginary phonon.", "The solution itself came to 0.59 W/(m K), as a mean over directions. That and the figures below may be far off, and count as no values. In our tests, crystals that were too anharmonic mostly came out at 0.4 to 0.9 times their measured conductivities, but CuI at 4 times. The force constants were fitted to the forces in 48 randomly displaced supercells, with Born charges found by perturbation theory with PBEsol+U, on the crystal as relaxed in that, with a U of 2.8 eV on Cr.", "By direction, the solution came to 0.70 W/(m K) in the plane of a and b, and 0.38 along c.", "The heat capacity is 2.19 MJ/(m³ K). In displacements as large as classical thermal motion's, the cubic forces are 26% of the harmonic ones. The strongest bonds set that figure, which says little of a loosely held atom. Over all the modes, most of which carry little heat, the phonons' widths are on average 20.0% of their frequencies, and would be 11.4% without four-phonon scattering. Four-phonon collisions make 40% of the scattering of those that carry the heat.", "Half of the heat is carried by phonons below 104 cm⁻¹, and nine tenths below 298, in a spectrum that reaches 375 and whose widest gap runs from 199 to 232. Half is carried by free paths of over 0.48 nm, in modes that hold 6.7% of the heat capacity. Half is carried by phonons that are faster than 1.7 km/s, and half by those that live longer than 0.27 ps. These medians follow whichever modes still carry the heat, so more scattering can raise them.", "By frequency, in steps of 50 cm⁻¹ from zero, the shares of the heat are 29, 20, 18, 15, 2, 6 and 8%, with 1% above 350. By branch, counted from the lowest at each wavevector, the first 6 carry 9, 12, 5, 3, 6 and 5%, and the other 27 together 60%.", "These are the 8 modes with the largest shares of the heat on this mesh of 729 wavevectors, each with its number of equivalent wavevectors, its frequency, speed and lifetime, and their joint share: branch 2 at q = (1/9, 0, 1/9), ×12, 22 cm⁻¹, 2.3 km/s, 3.6 ps, 5.1%; branch 2 at q = (1/9, 0, 0), ×6, 20 cm⁻¹, 2.3 km/s, 4.8 ps, 4.0%; branch 1 at q = (1/9, 0, 1/9), ×12, 21 cm⁻¹, 2.1 km/s, 2.1 ps, 2.6%; branch 3 at q = (1/9, 0, 0), ×6, 34 cm⁻¹, 3.1 km/s, 1.0 ps, 1.6%; branch 6 at q = (1/9, 0, 4/9), ×12, 55 cm⁻¹, 4.0 km/s, 0.30 ps, 0.9%; branch 3 at q = (0, 0, 1/9), ×2, 27 cm⁻¹, 4.6 km/s, 0.88 ps, 0.8%; branch 9 at q = (2/9, 1/9, 1/9), ×12, 118 cm⁻¹, 3.9 km/s, 0.29 ps, 0.8%; branch 8 at q = (1/9, 1/9, 0), ×6, 85 cm⁻¹, 4.8 km/s, 0.27 ps, 0.7%. The modes nearest Γ also stand for the longer waves that the mesh misses, so their shares, and those of the lowest frequencies, depend on the mesh. The four-phonon rates are sampled at random, so the lifetime and share of a mode that is scattered mostly that way can be far off.", "It would be 32% higher without four-phonon scattering, the same with one isotope of each element, and the same by relaxation times. Tunnelling between modes gives 67% of it, or 0.39 W/(m K), which is left out of the shares of the heat above. Our own correction for the longest sound waves, which phono3py's mesh samples poorly, gives 2% of the conductivity. In grains of 100 nm, whose walls scatter every phonon, it is 0.59 W/(m K), or 100% as much. That includes 0.39 W/(m K) of tunnelling, which was calculated again with the walls' scattering added to the modes' widths. Of the heat in those grains, tunnelling aside, half is carried below 107 cm⁻¹ and nine tenths below 299, and the lowest three branches carry 25%. With tunnelling, the conductivity within such a grain is 0.70 W/(m K) along a, 0.70 along b and 0.37 along c. Tunnelling isn't calculated again for the mean values without four-phonon scattering and with one isotope of each element, but is held at 0.39 W/(m K).", "By the fitted force constants, the lowest optical mode at Γ is 49 cm⁻¹, moving the atoms mostly perpendicular to c, with 99% of its kinetic energy on Ag; and the lowest mode of the waves that double the cell, at M, is 20 cm⁻¹, moving the atoms mostly perpendicular to c, with 79% of its kinetic energy on Ag and 16% on Ti. Under 40 cm⁻¹ the fit can be off by tens of cm⁻¹, and can hide a weak instability. A mode can be low because its atoms are heavy, so these shares needn't show which atom is held most loosely.", "At 600 K its phonons are strongly damped. Heat then also shifts their frequencies, which is left out, and can change the value by a third or more.", "A separate calculation of its harmonic spectrum, by frozen waves, found no imaginary mode at its own wavevectors.", "The remaining notes are on the crystal's structure and ground state.", "The crystal's relaxation began in space group C2/m with 11 atoms in the primitive cell, and ended within 0.03 Å of the higher symmetry of space group P-31m.", "Without a U, the gap in r²SCAN of a compound with moments on an open d shell can be several times too narrow."]}, "run_times": {"this_property": ["Drawing of randomly displaced supercells: 1 s on 4 vCPUs (Intel Xeon).", "r²SCAN single point, 52 runs (spin-polarised): from 21 s (88 atoms, 3 k-points) to 2.1 min (110 atoms, 6 k-points) on 16 vCPUs, summing to 51 min.", "PBEsol+U single point (22 atoms, 24 k-points, spin-polarised): 27 s on 4 vCPUs (Intel Xeon).", "PBEsol+U single point (22 atoms, 128 k-points, spin-polarised): 16 s on 16 vCPUs (AMD EPYC).", "PBEsol+U relaxation, 2 runs (22 atoms, spin-polarised): 22 s (120 k-points, 2 steps) and 25 s (50 k-points, 6 steps) on 16 vCPUs.", "PBEsol+U single point with band energies, 2 runs (22 atoms, 120 k-points, spin-polarised): 17 s (bands at 12 k-points) and 66 s (bands at 104 k-points) on 16 vCPUs.", "PBEsol+U DFPT permittivity and Born charges with their ground state (22 atoms, 120 k-points, further k-points of its own for the field's response, spin-polarised): 14 min on 16 vCPUs (AMD EPYC).", "phono3py and FourPhonon, phonon Boltzmann transport with three-phonon scattering and randomly sampled four-phonon processes, after a fit of force constants to given forces (11 atoms, 729 three-phonon q-points): 3.3 min on 16 vCPUs (AMD EPYC).", "Together these used 19 vCPU-hours."]}}